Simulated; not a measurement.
{"formula": "Ba3GeO", "space_group": "Pnma", "property": "barrier to an ion's migration", "of": {"ion": "Ba", "charge": 2, "mechanism": "vacancy", "path": "the easiest that leads in all three directions"}, "method": {"name": "r²SCAN+rVV10 in a supercell, on paths from nudged elastic bands in the learned potential PET-MAD", "program": "The DFT code, with UPET 0.3.1 and ASE 3.30 for the paths", "known_error": "For doubly charged ions in crystals without moments we have compared only four barriers with measurements, which plain r²SCAN missed by 0.1 to 0.3 eV, three of them too low."}, "notes": ["The barrier is the least energy, above the lowest form of one isolated vacancy, at which the hops that were found join into one network in three directions. The energy to make the vacancy, its binding to other defects, and zero-point motion are left out.", "The supercell has 80 atoms and repeats every 15.0 Å, with the crystal's lattice held. The vacancy is made by removing Ba²⁺, against a uniform background charge, so no polaron goes with it.", "The potential's own figures and the size corrections come from structures that the learned potential PET-MAD relaxed and DFT didn't. The potential was trained on r²SCAN, and has no notion of charge.", "Each energy has its own size correction, for the strain between the defect and its periodic copies, which the potential finds in a cell of 320 atoms.", "An element's sites are numbered in the order in which the structure lists them.", "The search follows a limited number of forms and hops, and can miss a lower path.", "Fixed settings of the search for hops, unless a run says otherwise: BFGS relaxes the defect's forms to 0.015 eV/Å or for 150 steps, whichever comes first. Each hop is first relaxed halfway along, in up to 5 of the roomiest ways past the atoms in between. Only hops that may bear on a barrier, and a few more, get a band, by one of those ways. Another way gets one only if its middle lies below that band's top, so a lower way can be missed. A band starts with 5 to 9 images between its ends, and has springs of 1 eV/Å² and the improved tangent. FIRE moves it to 0.3 eV/Å or for 25 steps, and then, with its top image climbing and looser limits for the others, to 0.04 eV/Å or for 80 steps. A band that passes a resting place is split there. A top image that hasn't settled is then moved on its own, by BFGS. A hop is given up if its ends relax to other places, if over 0.12 eV/Å is left on its top image, or if an atom jumps over 2.2 Å between images. In a larger cell BFGS relaxes each form and saddle to 0.01 eV/Å or for 110 steps, with a saddle kept from moving along its band. Any band still running 120 minutes into the search is stopped, and so is any relaxation at 180 minutes.", "Fixed settings of DFT's correction of a hop: it takes up to 10 quasi-Newton steps, which start from the potential's force constants and move no atom over 0.2 Å. They end once the next is predicted to change the energy by under 0.02 eV, or 0.06 after the last that is allowed, and that change is added. A saddle whose first forces reach 0.15 eV/Å (rms) is also tested by a step off it, if any step is left."], "caution": "The crystal's structure or ground state is in some doubt; see the notes after the results.", "structure": {"cell": {"a": 7.58, "b": 10.705, "c": 7.511}, "sites": [["Ba", "4c", 0.0148, 0.25, 0.073], ["Ba", "8d", 0.217, 0.0379, 0.7162], ["Ge", "4c", 0.4706, 0.25, 0.9902], ["O", "4a", 0, 0, 0]], "relaxed_in": "r²SCAN+rVV10", "starting_structure": "a calculated one from the Materials Project"}, "values": {"barrier_in_all_three_directions_eV": 0.47, "hops_calculated_in_DFT": [{"between": "Ba2 and Ba1", "length_Å": 3.85, "direction": "along ⟨221⟩", "saddle_above_the_lowest_form_eV": 0.41}, {"between": "Ba2 and Ba2", "length_Å": 3.87, "saddle_above_the_lowest_form_eV": 0.46}, {"between": "Ba2 and Ba1", "length_Å": 3.87, "saddle_above_the_lowest_form_eV": 0.47}, {"between": "Ba2 and Ba2", "length_Å": 3.82, "direction": "in the ac plane", "saddle_above_the_lowest_form_eV": 0.47}, {"between": "Ba2 and Ba1", "length_Å": 3.83, "saddle_above_the_lowest_form_eV": 0.5}], "energy_above_the_lowest_form_eV": {"Ba2": 0.0, "Ba1": 0.01}, "neighbours_of_the_moving_ion": {"at_the_limiting_saddle": "1 O at 2.46 Å and 2 Ge at 3.24 to 3.39 Å", "nearest_other_atom_there": "Ba at 3.62 Å", "nearest_O_there_had_they_not_moved": "2.22 Å", "nearest_O_when_it_is_on_its_lattice_site": "2 at 2.73 Å"}, "size_correction_in_the_barrier_eV": 0.02, "by_the_learned_potential_alone": {"barrier_in_all_three_directions_eV": 0.6, "energies_along_the_limiting_hop_without_size_correction_eV": [0.0, 0.05, 0.16, 0.33, 0.5, 0.58, 0.42, 0.15, 0.02], "limiting_hop_bows_by_Å": 0.2}}, "ground_state": {"method": "r²SCAN+rVV10", "program": "dft", "energy_above_hull_meV_per_atom": 0, "magnetic_order": "none"}, "notes_on_the_results": {"notes": ["As the potential relaxes it, without DFT, the vacancy is lowest at Ba2. It is 0.02 eV higher at Ba1.", "For the lowest vacancy and the other form, DFT's energy is that of a structure which the potential relaxed and DFT didn't, since DFT's forces on it were already small.", "On the potential's vacancy and saddle, r²SCAN+rVV10 found forces of 0.04 eV/Å (rms). Relaxing the saddle in r²SCAN+rVV10 moved atoms by up to 0.06 Å. That took 1 step for the saddle.", "Of 13 candidate hops, the potential has a finished band for 6. With no correction for the cell's size, it has the limiting hop's top at 0.58 eV. The lowest hop that this calculation left to the potential is one from Ba2 to Ba1, of 3.89 Å, with its top at 0.71 eV. Those with no finished band include one from Ba2 to Ba2, of 4.54 Å along b, whose roughly relaxed middle lies at 1.66 eV.", "The easiest path, which crosses the crystal in the bc plane, takes 0.46 eV, by a calculation that rests partly on structures which only the potential relaxed.", "In the supercell the potential has 0.54 eV for the saddle that limits its own easiest path, and on the same structures, with no atom moved, a second potential, PET-OMat, has 0.43 eV.", "The remaining notes are on the crystal's structure and ground state.", "In r²SCAN+rVV10, a gap as narrow as this crystal's is often half the real one, or less."]}, "run_times": {"this_property": ["The learned potential PET-MAD, relaxations and nudged elastic bands for a vacancy's hops, then single points of the smaller cell in PET-OMat (79 atoms, at least 6 paths, minima and saddles relaxed again with 319 atoms): 2.9 min on 16 vCPUs (AMD EPYC).", "The learned potential PET-MAD, finite-difference Hessian to precondition DFT's steps, 7 runs (79 atoms): 45 to 76 s each on 4 vCPUs, summing to 7.0 min.", "r²SCAN+rVV10 single point, 12 runs (79 atoms, 4 k-points, charged cell): 24 to 43 s each on 16 vCPUs (AMD EPYC), summing to 6.7 min.", "Together these used 3.0 vCPU-hours."]}}